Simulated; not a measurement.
{"material": "amorphous Si₇₂Ba₂₈ oxide", "family": "silicate glasses and oxynitrides", "design": {"base": "Si", "second": "Ba", "second_percent": 28, "third": null, "third_percent": 0, "fourth": null, "fourth_percent": 0, "nitrogen": 0}, "nominal_atomic_percent": {"Ba": 10.29, "O": 63.24, "Si": 26.47}, "method": "One cell of this glass, which learned potentials quenched from the melt and DFT then relaxed. One cell's values scatter about the glass's. Springs kept the hot anions from pairing. So fast a quench leaves more disorder than a real glass has, and the composition may really crystallise or unmix. VASP then calculated the cells in r²SCAN+rVV10 at one k-point, without spin. A cell counts as relaxed if no force is over 0.15 eV/Å. A learned potential proposes how the ions follow a strain or a field, and directions in which it slides are pinned. That can leave one cell's modulus a fifth too high. The moduli are Voigt's averages, an upper bound. Neighbours are counted within 1.32 times the cation's usual distance to its three nearest anions, and their means are over the cations. The mean bond length averages each kind of bond's median. The formation energy is from the elements' crystals and molecules, whose runs had their own cutoff and k-meshes, with no correction. The electrons' responses are plain r²SCAN's. The spectrum is of independent electrons on a finer mesh, with the empty bands raised by HSE06's shift. Tauc's line is fitted where α is 30,000 to 200,000 per cm, and no gap is given where it ends well below the cells' lowest transitions. The index is at 633 nm, from ε∞ in a finite field, with that spectrum's dispersion.", "check_against_measurements": {"summary": "Against measurements on dense films and bulk glasses of oxides and oxynitrides, this method's mean error, and its root-mean-square error in a change, were: density 1% low and 5% (45 cases); Young's modulus 18% low and 21% (29 cases); index 1% high and 3% (34 cases); dielectric constant κ 3% low and 37% (76 cases); Tauc gap 13% low and 23% (31 cases, and 1 with no value). Over amorphous materials of all sorts, they were 1% high and 2% for 50 bond lengths, and 1% high and 13% for 53 coordination numbers. No formation energy or thermal conductivity was compared.", "properties": {"density": {"bar": "met", "least_change_taken_as_resolved": "12%"}, "Young's modulus": {"bar": "missed, with an error in a change of 21% (23% among films), against a bar of 11% and 64% for predicting no change", "least_change_taken_as_resolved": "26%"}, "refractive index": {"bar": "missed, with an error in a change of 4.1% among films, against a bar of 3.5% and 19% for predicting no change", "least_change_taken_as_resolved": "7%"}, "dielectric constant κ": {"bar": "missed, with an error in a change of 37% (45% among films), against a bar of 15% and 90% for predicting no change", "least_change_taken_as_resolved": "57%"}, "Tauc gap": {"bar": "missed, with an error in a change of 23%, against a bar of 9% and 39% for predicting no change", "least_change_taken_as_resolved": "26%"}, "mean bond length": {"bar": "missed, with an error in a change of 2.7% among films, against a bar of 2% and 22% for predicting no change", "least_change_taken_as_resolved": "4%"}, "mean coordination number": {"bar": "missed, with an error in a change of 13% (15% among films), against a bar of 10% and 69% for predicting no change", "least_change_taken_as_resolved": "17%"}}}, "atoms_in_the_cell": {"Ba": 10, "O": 62, "Si": 26}, "density_g_per_cm3": 3.524, "youngs_modulus_gpa": 60.94, "mean_coordination": 5.0, "mean_bond_length_angstrom": 2.143, "formation_energy_ev_per_atom": -3.115, "static_dielectric_constant": 7.45, "refractive_index": 1.615, "tauc_gap_ev": 6.33, "bulk_modulus_gpa": 33.109, "shear_modulus_gpa": 25.536, "electronic_dielectric_constant": 2.568, "hse06_gap_between_levels_at_gamma_ev": 5.489, "failures": [], "structure_from_the_learned_potential": {"cubic_cell_side_angstrom": 11.364, "positions_angstrom": {"Ba": [[11.049, 1.798, 1.904], [2.721, 7.213, 6.0], [10.53, 1.42, 5.876], [5.529, 10.89, 7.054], [1.628, 10.267, 8.714], [10.193, 5.323, 7.014], [3.059, 3.375, 7.794], [9.051, 10.688, 9.432], [3.307, 2.88, 3.339], [3.982, 0.591, 11.183]], "O": [[10.73, 9.25, 0.694], [2.763, 6.251, 0.873], [5.503, 5.623, 2.365], [0.703, 3.866, 3.321], [9.238, 1.421, 3.614], [5.545, 7.943, 8.173], [4.215, 9.774, 9.432], [6.334, 4.104, 5.205], [1.865, 2.109, 5.643], [5.43, 6.608, 4.746], [9.298, 4.638, 10.643], [11.071, 6.133, 9.611], [1.618, 8.412, 1.739], [7.507, 10.792, 3.351], [1.398, 10.78, 5.853], [7.088, 1.433, 5.233], [0.392, 11.34, 3.484], [1.165, 5.237, 5.629], [4.893, 5.352, 11.085], [2.525, 4.726, 10.172], [11.255, 3.31, 8.036], [1.304, 2.385, 10.032], [6.95, 6.091, 6.865], [3.753, 0.459, 4.998], [10.391, 6.565, 0.782], [0.342, 4.345, 0.188], [8.444, 2.628, 0.784], [3.125, 0.611, 7.482], [6.25, 2.713, 7.334], [11.204, 0.68, 8.512], [3.649, 7.16, 9.804], [1.561, 10.579, 0.023], [8.414, 8.216, 0.216], [6.76, 1.884, 2.761], [5.118, 9.946, 4.073], [10.56, 8.753, 9.055], [9.432, 7.95, 5.393], [7.518, 3.048, 9.648], [6.481, 0.882, 0.29], [4.365, 5.286, 6.662], [10.768, 6.217, 4.012], [2.503, 2.919, 0.914], [7.222, 5.948, 0.522], [2.598, 9.77, 3.863], [1.942, 6.263, 3.37], [6.008, 3.473, 1.0], [0.312, 8.74, 4.406], [9.573, 8.151, 2.731], [4.877, 2.311, 9.437], [6.926, 0.619, 8.726], [10.028, 2.142, 10.229], [1.235, 7.509, 7.949], [5.914, 8.129, 10.801], [8.694, 3.334, 6.263], [3.826, 0.404, 2.411], [9.221, 10.508, 6.507], [3.987, 7.668, 2.746], [1.202, 8.077, 10.565], [7.585, 6.736, 9.409], [7.157, 9.191, 5.353], [8.052, 8.418, 7.57], [6.571, 8.154, 2.949]], "Si": [[7.722, 1.034, 3.746], [4.784, 8.319, 9.609], [6.655, 9.529, 3.846], [3.426, 5.924, 10.811], [1.722, 3.585, 11.084], [0.771, 5.258, 4.069], [2.542, 7.173, 2.175], [5.928, 5.05, 0.902], [10.39, 7.787, 4.09], [6.361, 2.121, 8.898], [5.743, 5.456, 5.903], [6.902, 2.102, 1.161], [8.778, 3.112, 10.624], [10.642, 5.439, 11.009], [1.074, 10.195, 4.294], [3.821, 10.837, 3.668], [11.282, 2.155, 9.117], [2.478, 0.702, 6.024], [0.996, 9.165, 0.416], [7.278, 7.247, 10.93], [7.01, 7.256, 7.982], [9.765, 8.028, 1.122], [7.192, 2.915, 6.018], [8.587, 9.119, 6.179], [0.302, 7.636, 9.242], [5.409, 7.021, 3.179]]}}, "structure_relaxed_by_dft": {"cubic_cell_side_angstrom": 11.34, "positions_angstrom": {"Ba": [[11.05, 1.811, 1.908], [2.723, 7.215, 5.977], [10.52, 1.427, 5.858], [5.513, 10.873, 7.036], [1.622, 10.239, 8.679], [10.175, 5.321, 6.996], [3.016, 3.385, 7.771], [9.03, 10.675, 9.414], [3.324, 2.897, 3.346], [3.959, 0.595, 11.155]], "O": [[10.698, 9.247, 0.694], [2.753, 6.24, 0.866], [5.47, 5.598, 2.358], [0.716, 3.846, 3.323], [9.228, 1.451, 3.604], [5.528, 7.923, 8.147], [4.194, 9.76, 9.398], [6.325, 4.09, 5.179], [1.862, 2.111, 5.624], [5.418, 6.597, 4.733], [9.273, 4.631, 10.63], [11.073, 6.102, 9.59], [1.608, 8.405, 1.735], [7.535, 10.759, 3.346], [1.417, 10.75, 5.852], [7.077, 1.419, 5.226], [0.388, 11.32, 3.497], [1.174, 5.234, 5.633], [4.879, 5.325, 11.051], [2.507, 4.707, 10.145], [11.246, 3.309, 8.023], [1.295, 2.363, 10.026], [6.938, 6.07, 6.85], [3.758, 0.456, 5.0], [10.373, 6.562, 0.782], [0.339, 4.327, 0.204], [8.421, 2.608, 0.786], [3.12, 0.63, 7.485], [6.225, 2.71, 7.314], [11.174, 0.674, 8.48], [3.628, 7.138, 9.768], [1.549, 10.575, 0.011], [8.381, 8.205, 0.229], [6.736, 1.85, 2.754], [5.13, 9.945, 4.042], [10.51, 8.71, 9.039], [9.423, 7.924, 5.404], [7.49, 3.056, 9.628], [6.472, 0.853, 0.271], [4.345, 5.267, 6.633], [10.752, 6.195, 4.004], [2.51, 2.917, 0.922], [7.204, 5.926, 0.532], [2.604, 9.754, 3.856], [1.944, 6.251, 3.366], [5.984, 3.442, 0.998], [0.322, 8.713, 4.403], [9.55, 8.143, 2.738], [4.849, 2.322, 9.425], [6.912, 0.627, 8.696], [9.998, 2.136, 10.197], [1.237, 7.506, 7.922], [5.881, 8.104, 10.779], [8.679, 3.329, 6.26], [3.808, 0.433, 2.408], [9.212, 10.495, 6.486], [3.983, 7.666, 2.733], [1.194, 8.066, 10.54], [7.566, 6.716, 9.395], [7.145, 9.16, 5.338], [8.03, 8.414, 7.564], [6.57, 8.129, 2.926]], "Si": [[7.72, 1.026, 3.74], [4.76, 8.3, 9.578], [6.661, 9.503, 3.826], [3.413, 5.905, 10.78], [1.718, 3.57, 11.068], [0.782, 5.242, 4.07], [2.536, 7.165, 2.168], [5.909, 5.021, 0.899], [10.371, 7.763, 4.092], [6.333, 2.127, 8.881], [5.731, 5.44, 5.884], [6.882, 2.072, 1.155], [8.751, 3.106, 10.604], [10.622, 5.428, 10.991], [1.079, 10.169, 4.297], [3.823, 10.827, 3.658], [11.258, 2.144, 9.098], [2.482, 0.707, 6.02], [0.985, 9.158, 0.411], [7.254, 7.229, 10.915], [6.998, 7.24, 7.965], [9.737, 8.022, 1.126], [7.175, 2.904, 6.004], [8.574, 9.101, 6.172], [0.3, 7.614, 9.216], [5.4, 7.004, 3.165]]}}, "run_times": ["melt and quench on the learned potential PET-MAD-S 1.6 (with VASP's single points, to correct its pressure), 6 runs (98 to 100 atoms): 3,159 to 8,072 s each on 4 vCPUs (AMD EPYC, Intel Xeon).", "r²SCAN+rVV10 relaxation in VASP, 6 runs (98 to 100 atoms): 298 to 670 s each on 16 vCPUs (AMD EPYC, Intel Xeon).", "r²SCAN response to a field in VASP, 4 runs (98 atoms): 620 to 1,410 s each on 16 vCPUs (AMD EPYC).", "r²SCAN+rVV10 force constants in VASP, 4 runs (98 atoms): 402 to 531 s each on 16 vCPUs (AMD EPYC, Intel Xeon).", "r²SCAN+rVV10 elastic constants in VASP, 6 runs (98 to 100 atoms): 745 to 1,050 s each on 16 vCPUs (AMD EPYC, Intel Xeon).", "HSE06 levels in VASP, 4 runs (98 atoms): 146 to 224 s each on 16 vCPUs (AMD EPYC, Intel Xeon).", "r²SCAN optical spectrum in VASP, 4 runs (98 atoms): 459 to 908 s each on 16 vCPUs (AMD EPYC)."]}